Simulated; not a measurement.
{"formula": "Ti3CoAl2C", "space_group": "Fd-3m", "property": "orbital make-up of the electronic states", "method": {"name": "r²SCAN, with Löwdin's projections of the states", "program": "our DFT code", "known_error": "In our tests on 61 crystals, our DFT code and VASP agreed within 0.05 eV on a centre and 1 point on a share nine times in ten, but another choice of orbitals often changes a share by 10 to 60% of itself, and typically moves a centre by 0.1 eV, or by 0.3 for an early metal's d and 0.7 for a metal's p."}, "notes": ["Our DFT code projects the states on free atoms' orbitals, made orthogonal by Löwdin's method, and our own script averages over energy, so counts and shares are approximate.", "A shell's centre is the mean energy of the middle 80% of its filled states, over all its element's atoms, and its marks are the means around their 10% and 90% points. Its count includes its share of the bonds, so a formally empty shell has one too.", "Energies are from the Fermi level, and states are counted down to −12 eV, or −17 for Ti 3d, Al 3p and C 2p. A shell may have gaps between its marks, so its centre is a mean and needn't be a level. Weight in a distant band can pull a mark far out, and the centre too.", "Densities of states are of both spins, and are converged to about 5%, except beside narrow peaks and in dips. Those at the Fermi level are averaged over about 0.1 eV, so beside a steep edge they take in its tail.", "The rest of the states lies in shells that aren't named, such as most elements' outer s, or in no orbital, as between the atoms. Most metals' empty p shells aren't projected on, so their neighbours' counts and shares take in part of that weight.", "The remaining notes are on the crystal's structure and ground state.", "r²SCAN puts the magnetic metals Cr, Fe and Co too low in energy beside many of their compounds, so one that has been made can seem unstable, most of all where that element is among its competing phases."], "structure": {"origin_choice": 2, "cell": {"a": 11.377}, "sites": [["Ti", "48f", 0.4303, 0.125, 0.125], ["Co", "16c", 0, 0, 0], ["Al", "32e", 0.2074, 0.2074, 0.2074], ["C", "16d", 0.5, 0.5, 0.5]], "relaxed_in": "r²SCAN", "starting_structure": "a guess, made by putting other elements into another crystal's structure, and relaxing or resizing it with learned potentials"}, "values": {"filled_shells": {"Ti 3d": {"electrons_per_atom": 2.8, "centre_eV": -1.86, "lower_mark_eV": -5.1, "upper_mark_eV": -0.3}, "Co 3d": {"electrons_per_atom": 8.0, "centre_eV": -1.64, "lower_mark_eV": -3.0, "upper_mark_eV": -0.7}, "Al 3p": {"electrons_per_atom": 2.5, "centre_eV": -2.95, "lower_mark_eV": null, "upper_mark_eV": -0.6}, "C 2p": {"electrons_per_atom": 3.4, "centre_eV": -3.28, "lower_mark_eV": -4.8, "upper_mark_eV": -2.0}}, "states_at_the_fermi_level_per_eV_per_atom": 0.97, "mean_states_per_eV_per_atom_in_ranges_from_the_fermi_level": {"−1.5 to 0 eV": 0.91, "−0.3 to 0 eV": 0.67, "0 to 0.3 eV": 0.61, "0 to 1.5 eV": 0.6}, "shares_at_the_fermi_level_percent": {"Ti 3d": 65, "Al 3p": 14, "Co 3d": 12, "C 2p": 2, "the rest": 6}, "states_at_the_fermi_level_per_eV_per_atom_of_its_element": {"Ti 3d": 1.48, "Co 3d": 0.84, "Al 3p": 0.47, "C 2p": 0.11}}, "ground_state": {"method": "r²SCAN", "program": "our DFT code", "energy_above_hull_meV_per_atom": 16, "magnetic_order": "none"}, "notes_on_the_results": {"notes": ["Part of Al 3p lies far down, among the s bands, which pull its lower mark down to −6.8 eV, so that isn't given as a value.", "Within 1.5 eV of the Fermi level the density of states, per eV and atom and averaged over about 0.1 eV, is highest (1.26) at −1.30 eV. It stays above half of that from −1.48 to −0.33 eV. Within 1.5 eV of the Fermi level it is lowest (0.26) at +0.60 eV."]}, "run_times": {"this_property": ["Our DFT code, r²SCAN single point with density of states (28 atoms, 6×6×6 k-mesh, 10×10×10 k-mesh for the density of states): 27 s on 16 vCPUs (Intel Xeon)."]}}